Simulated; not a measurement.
{"formula": "Sr2LaAgSe4", "space_group": "P2/m", "property": "Bader charges", "method": {"name": "r²SCAN+rVV10, with Bader's analysis of the density", "program": "our DFT code", "known_error": "In our tests on over 100 crystals, our DFT code's and VASP's mean charges of an element differed by 0.01 e in the median, and by about 0.3 e at most, in perchlorates, where our DFT code's match a calculation with all the electrons."}, "notes": ["Sites are numbered by element in the order of the structure's list, and are given only where an element's atoms differ by 0.05 e or more.", "A Bader charge is not an oxidation state: in a salt it's usually smaller, and in an alloy it also counts how the atoms share the space.", "Our own script averages the atoms' charges, and gives any maximum of the density on a bond between two like atoms of a non-metal or metalloid to those atoms.", "The remaining notes are on the crystal's structure and ground state.", "r²SCAN+rVV10 puts Cu's and Ag's filled d levels too high, so such a compound's gap is typically 0.6 to 1.1 eV too narrow, and can close."], "structure": {"cell": {"a": 7.376, "b": 4.361, "c": 7.502, "beta": 109.86}, "sites": [["Ag", "1a", 0, 0, 0], ["Sr", "1f", 0, 0.5, 0.5], ["Sr", "1g", 0.5, 0, 0.5], ["La", "1e", 0.5, 0.5, 0], ["Se", "2m", 0.2544, 0, 0.7573], ["Se", "2n", 0.2452, 0.5, 0.2365]], "relaxed_in": "r²SCAN+rVV10", "starting_structure": "a calculated one from the Alexandria database"}, "values": {"mean_charges_e": {"Ag": 0.42, "Sr": 1.49, "La": 1.86, "Se": -1.31}, "charges_of_unlike_sites_e": {"Se1": -1.34, "Se2": -1.29}, "mean_basin_volumes_Å3": {"Ag": 21.9, "Sr": 19.2, "La": 22.0, "Se": 36.2}}, "ground_state": {"method": "r²SCAN+rVV10", "program": "our DFT code", "energy_above_hull_meV_per_atom": 89, "magnetic_order": "none"}, "run_times": {"this_property": ["Our DFT code, r²SCAN+rVV10 single point with Bader charges (8 atoms, 168 k-points): 29 s on 4 vCPUs (AMD EPYC)."]}}